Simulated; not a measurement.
{"series": "the step X–H → bare X + H in a nearby bond (X is the site's own atom), at the dangling bonds in a stack of Al₂O₃ on As-terminated GaAs(001)", "what_changes": "the site", "about": "These values are gathered from the members' own records, and the series may have further members that aren't given here. A pair of members is compared in the methods that have both. The methods disagree on it if two put it in opposite orders, each by more than any stated margin, and it's otherwise too close to tell if one is within that margin. Signs are counted likewise. A percentage is null where the mean size is within the margin. Agreement between methods doesn't show that they're right.", "quantities": [{"quantity": "the barrier from the start, in eV", "methods_and_checks": ["Plane-wave PAW DFT, with waves that fade out about a cutoff of 510 eV and end at 561, the one k-point (¼, ¼, ¼) and 0.01 eV of Gaussian smearing. A learned potential proposed each route, and r²SCAN and HSE06 each relaxed its ends and its elastic band, unless a member's note says otherwise. The other hybrids are single points on HSE06's path, and the other functionals on r²SCAN's. Each member has its own lowest route, so the partner atoms can differ, as well as what the series changes. A route has a start and an end. Each is this route's own local minimum, with the reactants or the products side by side, and their lowest form can lie well under it. Against 10 measured activation energies of H₂'s reaction with dangling bonds and of the H's loss, with zero-point terms, HSE06 was 0.35 eV off on average (16% of their size). That missed our marks, but beat predicting no change between like cases. The others' mean misses were: HISS 0.36 eV (17%), r²SCAN 0.39 eV (18%). At the Si and Ge of a channel, its barriers counted from H₂ in the gas were on average 0.33 eV too low (21%), and its energies to free an H atom 0.48 eV too high (18%). Some of the measured barriers count from H₂ dissolved in the oxide, which could move that first error by 0.1 eV (6%) either way. Those are all in Si, SiGe, SiC or SiO₂, and no other material's, passivant's or step's energy was checked. On Al₂O₃ on As-terminated GaAs(001): Its faces' As was allowed to bond to the film's metal but not to O, which sets a large dipole. Eight As atoms there are threefold. In HSE06 the film's bands, and probably its defects' levels with them, lie 1.0 eV lower against the channel than on a cation-terminated (001) face, and the barrier for electrons is 0.4 eV in place of 1.4. Measured barriers are nearer the latter."], "members": [{"member": "a dangling bond on As, backed by two Ga and one Al, at H107, 1.0 Å into the GaAs from interface 2, the lower As-terminated (001) face of GaAs under Al₂O₃", "note": "In HSE06 and r²SCAN H243 ends on As17 alone, and not midway in a bond. In r²SCAN another route's end, with the products placed otherwise, lies 0.74 eV under this one's, so the barrier from there is that much higher.", "HSE06": 1.69, "HISS": 1.81, "r²SCAN": 1.59, "RPBE": 1.56}, {"member": "a dangling bond on As, backed by two Ga and one As, at H105, 1.2 Å into the GaAs from interface 1, the upper As-terminated (001) face of GaAs under Al₂O₃", "note": "In HSE06 H243 ends on As98 alone, and not midway in a bond. In HSE06 the program warned that an end may lie above its minimum, which would make the barrier from it too low. In HSE06 the path from the start has to climb at least 1.34 eV out of a well past the top, which is more than its barrier. So no rate is given that way. In HSE06 the path passes a well of at least 1.34 eV, so it is more than one step, and only one of its tops was climbed. In HSE06 the path dips at least 0.99 eV under its end on that side of the top, so the barrier from that dip is higher. In r²SCAN another route's end, with the products placed otherwise, lies 0.74 eV under this one's, so the barrier from there is that much higher. The two paths differ in whether Ga90–As98 and Ga90–H243 change, so some of the functionals' spread may come from that.", "HSE06": 1.13, "HISS": 1.27, "r²SCAN": 1.03, "RPBE": 0.96}, {"member": "a dangling bond on As, backed by two Ga and one As, at H108, 1.6 Å into the GaAs from interface 2, the lower As-terminated (001) face of GaAs under Al₂O₃", "note": "In HSE06 and r²SCAN H243 ends on As2 alone, and not midway in a bond."}, {"member": "a dangling bond on As, backed by two Ga, at H106, 0.7 Å into the GaAs from interface 1, the upper As-terminated (001) face of GaAs under Al₂O₃", "note": "In HSE06 and r²SCAN H243 ends on As85 alone, and not midway in a bond.", "HSE06": 1.66, "HISS": 1.84, "r²SCAN": 1.57, "RPBE": 1.46}]}, {"quantity": "the reverse barrier, in eV", "methods_and_checks": ["Plane-wave PAW DFT, with waves that fade out about a cutoff of 510 eV and end at 561, the one k-point (¼, ¼, ¼) and 0.01 eV of Gaussian smearing. A learned potential proposed each route, and r²SCAN and HSE06 each relaxed its ends and its elastic band, unless a member's note says otherwise. The other hybrids are single points on HSE06's path, and the other functionals on r²SCAN's. Each member has its own lowest route, so the partner atoms can differ, as well as what the series changes. A route has a start and an end. Each is this route's own local minimum, with the reactants or the products side by side, and their lowest form can lie well under it. Against 10 measured activation energies of H₂'s reaction with dangling bonds and of the H's loss, with zero-point terms, HSE06 was 0.35 eV off on average (16% of their size). That missed our marks, but beat predicting no change between like cases. The others' mean misses were: HISS 0.36 eV (17%), r²SCAN 0.39 eV (18%). At the Si and Ge of a channel, its barriers counted from H₂ in the gas were on average 0.33 eV too low (21%), and its energies to free an H atom 0.48 eV too high (18%). Some of the measured barriers count from H₂ dissolved in the oxide, which could move that first error by 0.1 eV (6%) either way. Those are all in Si, SiGe, SiC or SiO₂, and no other material's, passivant's or step's energy was checked. On Al₂O₃ on As-terminated GaAs(001): Its faces' As was allowed to bond to the film's metal but not to O, which sets a large dipole. Eight As atoms there are threefold. In HSE06 the film's bands, and probably its defects' levels with them, lie 1.0 eV lower against the channel than on a cation-terminated (001) face, and the barrier for electrons is 0.4 eV in place of 1.4. Measured barriers are nearer the latter."], "members": [{"member": "a dangling bond on As, backed by two Ga and one Al, at H107, 1.0 Å into the GaAs from interface 2, the lower As-terminated (001) face of GaAs under Al₂O₃", "note": "In HSE06 and r²SCAN H243 ends on As17 alone, and not midway in a bond. In r²SCAN another route's end, with the products placed otherwise, lies 0.74 eV under this one's, so the barrier from there is that much higher.", "HSE06": 0.51, "HISS": 0.63, "r²SCAN": 0.47, "RPBE": 0.34}, {"member": "a dangling bond on As, backed by two Ga and one As, at H105, 1.2 Å into the GaAs from interface 1, the upper As-terminated (001) face of GaAs under Al₂O₃", "note": "In HSE06 H243 ends on As98 alone, and not midway in a bond. In HSE06 the program warned that an end may lie above its minimum, which would make the barrier from it too low. In HSE06 the path from the start has to climb at least 1.34 eV out of a well past the top, which is more than its barrier. So no rate is given that way. In HSE06 the path passes a well of at least 1.34 eV, so it is more than one step, and only one of its tops was climbed. In HSE06 the path dips at least 0.99 eV under its end on that side of the top, so the barrier from that dip is higher. In r²SCAN another route's end, with the products placed otherwise, lies 0.74 eV under this one's, so the barrier from there is that much higher. The two paths differ in whether Ga90–As98 and Ga90–H243 change, so some of the functionals' spread may come from that.", "HSE06": 0.68, "HISS": 0.72, "r²SCAN": 0.62, "RPBE": 0.67}, {"member": "a dangling bond on As, backed by two Ga and one As, at H108, 1.6 Å into the GaAs from interface 2, the lower As-terminated (001) face of GaAs under Al₂O₃", "note": "In HSE06 and r²SCAN H243 ends on As2 alone, and not midway in a bond.", "HSE06": 1.71, "HISS": 1.94, "r²SCAN": 1.61, "RPBE": 1.42}, {"member": "a dangling bond on As, backed by two Ga, at H106, 0.7 Å into the GaAs from interface 1, the upper As-terminated (001) face of GaAs under Al₂O₃", "note": "In HSE06 and r²SCAN H243 ends on As85 alone, and not midway in a bond.", "HSE06": 0.6, "HISS": 0.71, "r²SCAN": 0.51, "RPBE": 0.44}], "agreement": {"margin": 0.05, "all methods": {"on_each_member's_sign": {"agree": 4, "disagree": 0}, "on_each_pair's_order": {"agree": 4, "disagree": 0, "too_close_to_tell": 2}}, "HISS against HSE06": {"on_each_member's_sign": {"agree": 4, "disagree": 0}, "on_each_pair's_order": {"agree": 5, "disagree": 0, "too_close_to_tell": 1}, "mean_difference": 0.125, "mean_absolute_difference_as_percent_of_the_mean_size": 14.3, "mean_absolute_difference_in_changes_between_members_as_percent_of_their_mean_size": 15.8}, "r²SCAN against HSE06": {"on_each_member's_sign": {"agree": 4, "disagree": 0}, "on_each_pair's_order": {"agree": 5, "disagree": 0, "too_close_to_tell": 1}, "mean_difference": -0.0725, "mean_absolute_difference_as_percent_of_the_mean_size": 8.3, "mean_absolute_difference_in_changes_between_members_as_percent_of_their_mean_size": 5.7}, "RPBE against HSE06": {"on_each_member's_sign": {"agree": 4, "disagree": 0}, "on_each_pair's_order": {"agree": 6, "disagree": 0}, "mean_difference": -0.158, "mean_absolute_difference_as_percent_of_the_mean_size": 18.0, "mean_absolute_difference_in_changes_between_members_as_percent_of_their_mean_size": 23.1}}}, {"quantity": "the reaction energy, in eV", "methods_and_checks": ["Plane-wave PAW DFT, with waves that fade out about a cutoff of 510 eV and end at 561, the one k-point (¼, ¼, ¼) and 0.01 eV of Gaussian smearing. A learned potential proposed each route, and r²SCAN and HSE06 each relaxed its ends and its elastic band, unless a member's note says otherwise. The other hybrids are single points on HSE06's path, and the other functionals on r²SCAN's. Each member has its own lowest route, so the partner atoms can differ, as well as what the series changes. A route has a start and an end. Each is this route's own local minimum, with the reactants or the products side by side, and their lowest form can lie well under it. Against 10 measured activation energies of H₂'s reaction with dangling bonds and of the H's loss, with zero-point terms, HSE06 was 0.35 eV off on average (16% of their size). That missed our marks, but beat predicting no change between like cases. The others' mean misses were: HISS 0.36 eV (17%), r²SCAN 0.39 eV (18%). At the Si and Ge of a channel, its barriers counted from H₂ in the gas were on average 0.33 eV too low (21%), and its energies to free an H atom 0.48 eV too high (18%). Some of the measured barriers count from H₂ dissolved in the oxide, which could move that first error by 0.1 eV (6%) either way. Those are all in Si, SiGe, SiC or SiO₂, and no other material's, passivant's or step's energy was checked. On Al₂O₃ on As-terminated GaAs(001): Its faces' As was allowed to bond to the film's metal but not to O, which sets a large dipole. Eight As atoms there are threefold. In HSE06 the film's bands, and probably its defects' levels with them, lie 1.0 eV lower against the channel than on a cation-terminated (001) face, and the barrier for electrons is 0.4 eV in place of 1.4. Measured barriers are nearer the latter."], "members": [{"member": "a dangling bond on As, backed by two Ga and one Al, at H107, 1.0 Å into the GaAs from interface 2, the lower As-terminated (001) face of GaAs under Al₂O₃", "note": "In HSE06 and r²SCAN H243 ends on As17 alone, and not midway in a bond. In r²SCAN another route's end, with the products placed otherwise, lies 0.74 eV under this one's, so the barrier from there is that much higher.", "HSE06": 1.18, "HISS": 1.18, "r²SCAN": 1.12, "RPBE": 1.22}, {"member": "a dangling bond on As, backed by two Ga and one As, at H105, 1.2 Å into the GaAs from interface 1, the upper As-terminated (001) face of GaAs under Al₂O₃", "note": "In HSE06 H243 ends on As98 alone, and not midway in a bond. In HSE06 the program warned that an end may lie above its minimum, which would make the barrier from it too low. In HSE06 the path from the start has to climb at least 1.34 eV out of a well past the top, which is more than its barrier. So no rate is given that way. In HSE06 the path passes a well of at least 1.34 eV, so it is more than one step, and only one of its tops was climbed. In HSE06 the path dips at least 0.99 eV under its end on that side of the top, so the barrier from that dip is higher. In r²SCAN another route's end, with the products placed otherwise, lies 0.74 eV under this one's, so the barrier from there is that much higher. The two paths differ in whether Ga90–As98 and Ga90–H243 change, so some of the functionals' spread may come from that.", "HSE06": 0.46, "HISS": 0.54, "r²SCAN": 0.41, "RPBE": 0.3}, {"member": "a dangling bond on As, backed by two Ga and one As, at H108, 1.6 Å into the GaAs from interface 2, the lower As-terminated (001) face of GaAs under Al₂O₃", "note": "In HSE06 and r²SCAN H243 ends on As2 alone, and not midway in a bond.", "HSE06": -0.46, "HISS": -0.49, "r²SCAN": -0.43, "RPBE": -0.4}, {"member": "a dangling bond on As, backed by two Ga, at H106, 0.7 Å into the GaAs from interface 1, the upper As-terminated (001) face of GaAs under Al₂O₃", "note": "In HSE06 and r²SCAN H243 ends on As85 alone, and not midway in a bond.", "HSE06": 1.06, "HISS": 1.13, "r²SCAN": 1.06, "RPBE": 1.02}], "agreement": {"margin": 0.05, "all methods": {"on_each_member's_sign": {"agree": 4, "disagree": 0}, "on_each_pair's_order": {"agree": 5, "disagree": 0, "too_close_to_tell": 1}}, "HISS against HSE06": {"on_each_member's_sign": {"agree": 4, "disagree": 0}, "on_each_pair's_order": {"agree": 5, "disagree": 0, "too_close_to_tell": 1}, "mean_difference": 0.03, "mean_absolute_difference_as_percent_of_the_mean_size": 5.7, "mean_absolute_difference_in_changes_between_members_as_percent_of_their_mean_size": 7.2}, "r²SCAN against HSE06": {"on_each_member's_sign": {"agree": 4, "disagree": 0}, "on_each_pair's_order": {"agree": 6, "disagree": 0}, "mean_difference": -0.02, "mean_absolute_difference_as_percent_of_the_mean_size": 4.4, "mean_absolute_difference_in_changes_between_members_as_percent_of_their_mean_size": 5.8}, "RPBE against HSE06": {"on_each_member's_sign": {"agree": 4, "disagree": 0}, "on_each_pair's_order": {"agree": 6, "disagree": 0}, "mean_difference": -0.025, "mean_absolute_difference_as_percent_of_the_mean_size": 9.5, "mean_absolute_difference_in_changes_between_members_as_percent_of_their_mean_size": 13.4}}}, {"quantity": "the top's height over the separated reactants, with the site neutral, any molecule in the gas and any carrier at the band edge of GaAs, in eV", "methods_and_checks": ["Plane-wave PAW DFT, with waves that fade out about a cutoff of 510 eV and end at 561, the one k-point (¼, ¼, ¼) and 0.01 eV of Gaussian smearing. A learned potential proposed each route, and r²SCAN and HSE06 each relaxed its ends and its elastic band, unless a member's note says otherwise. The other hybrids are single points on HSE06's path, and the other functionals on r²SCAN's. Each member has its own lowest route, so the partner atoms can differ, as well as what the series changes. A route has a start and an end. Each is this route's own local minimum, with the reactants or the products side by side, and their lowest form can lie well under it. Against 10 measured activation energies of H₂'s reaction with dangling bonds and of the H's loss, with zero-point terms, HSE06 was 0.35 eV off on average (16% of their size). That missed our marks, but beat predicting no change between like cases. The others' mean misses were: HISS 0.36 eV (17%), r²SCAN 0.39 eV (18%). At the Si and Ge of a channel, its barriers counted from H₂ in the gas were on average 0.33 eV too low (21%), and its energies to free an H atom 0.48 eV too high (18%). Some of the measured barriers count from H₂ dissolved in the oxide, which could move that first error by 0.1 eV (6%) either way. Those are all in Si, SiGe, SiC or SiO₂, and no other material's, passivant's or step's energy was checked. On Al₂O₃ on As-terminated GaAs(001): Its faces' As was allowed to bond to the film's metal but not to O, which sets a large dipole. Eight As atoms there are threefold. In HSE06 the film's bands, and probably its defects' levels with them, lie 1.0 eV lower against the channel than on a cation-terminated (001) face, and the barrier for electrons is 0.4 eV in place of 1.4. Measured barriers are nearer the latter."], "members": [{"member": "a dangling bond on As, backed by two Ga and one Al, at H107, 1.0 Å into the GaAs from interface 2, the lower As-terminated (001) face of GaAs under Al₂O₃", "note": "In HSE06 and r²SCAN H243 ends on As17 alone, and not midway in a bond. In r²SCAN another route's end, with the products placed otherwise, lies 0.74 eV under this one's, so the barrier from there is that much higher.", "HSE06": 1.69, "HISS": 1.81, "r²SCAN": 1.59, "RPBE": 1.56}, {"member": "a dangling bond on As, backed by two Ga and one As, at H105, 1.2 Å into the GaAs from interface 1, the upper As-terminated (001) face of GaAs under Al₂O₃", "note": "In HSE06 H243 ends on As98 alone, and not midway in a bond. In HSE06 the program warned that an end may lie above its minimum, which would make the barrier from it too low. In HSE06 the path from the start has to climb at least 1.34 eV out of a well past the top, which is more than its barrier. So no rate is given that way. In HSE06 the path passes a well of at least 1.34 eV, so it is more than one step, and only one of its tops was climbed. In HSE06 the path dips at least 0.99 eV under its end on that side of the top, so the barrier from that dip is higher. In r²SCAN another route's end, with the products placed otherwise, lies 0.74 eV under this one's, so the barrier from there is that much higher. The two paths differ in whether Ga90–As98 and Ga90–H243 change, so some of the functionals' spread may come from that.", "HSE06": 1.14, "HISS": 1.27, "r²SCAN": 1.03, "RPBE": 0.96}, {"member": "a dangling bond on As, backed by two Ga and one As, at H108, 1.6 Å into the GaAs from interface 2, the lower As-terminated (001) face of GaAs under Al₂O₃", "note": "In HSE06 and r²SCAN H243 ends on As2 alone, and not midway in a bond."}, {"member": "a dangling bond on As, backed by two Ga, at H106, 0.7 Å into the GaAs from interface 1, the upper As-terminated (001) face of GaAs under Al₂O₃", "note": "In HSE06 and r²SCAN H243 ends on As85 alone, and not midway in a bond.", "HSE06": 1.66, "HISS": 1.84, "r²SCAN": 1.58, "RPBE": 1.46}]}]}